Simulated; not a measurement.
{"formula": "Fe2RhPt", "space_group": "P4/mmm", "property": "orbital make-up of the electronic states", "method": {"name": "r²SCAN, with Löwdin's projections of the states", "program": "our DFT code", "known_error": "In our tests on 61 crystals, our DFT code and VASP agreed within 0.05 eV on a centre and 1 point on a share nine times in ten, but another choice of orbitals often changes a share by 10 to 60% of itself, and typically moves a centre by 0.1 eV, or by 0.3 for an early metal's d and 0.7 for a metal's p."}, "notes": ["Our DFT code projects the states on free atoms' orbitals, made orthogonal by Löwdin's method, and our own script averages over energy, so counts and shares are approximate.", "A shell's centre is the mean energy of the middle 80% of its filled states, over all its element's atoms, and its marks are the means around their 10% and 90% points. Its count includes its share of the bonds, so a formally empty shell has one too.", "Energies are from the Fermi level, and states are counted down to −12 eV. A shell may have gaps between its marks, so its centre is a mean and needn't be a level. Weight in a distant band can pull a mark far out, and the centre too.", "Densities of states are of both spins, and are converged to about 5%, except beside narrow peaks and in dips. Those at the Fermi level are averaged over about 0.1 eV, so beside a steep edge they take in its tail.", "The rest of the states lies in shells that aren't named, such as most elements' outer s, or in no orbital, as between the atoms. Most metals' empty p shells aren't projected on, so their neighbours' counts and shares take in part of that weight.", "These states are calculated without spin–orbit coupling, which would split Pt 5d.", "The remaining notes are on the crystal's structure and ground state.", "r²SCAN puts the magnetic metals Cr, Fe and Co too low in energy beside many of their compounds, so one that has been made can seem unstable, most of all where that element is among its competing phases.", "r²SCAN can give a metal moments that are too large, or that the real one lacks, and can choose the wrong order."], "values": {"filled_shells": {"Fe 3d": {"electrons_per_atom": 6.4, "centre_eV": -3.78, "lower_mark_eV": -5.7, "upper_mark_eV": -1.1}, "Rh 4d": {"electrons_per_atom": 8.4, "centre_eV": -3.03, "lower_mark_eV": -5.3, "upper_mark_eV": -1.1}, "Pt 5d": {"electrons_per_atom": 9.0, "centre_eV": -4.04, "lower_mark_eV": -6.2, "upper_mark_eV": -1.7}}, "states_at_the_fermi_level_per_eV_per_atom": 0.55, "mean_states_per_eV_per_atom_in_ranges_from_the_fermi_level": {"−1.5 to 0 eV": 0.8, "−0.3 to 0 eV": 0.5, "0 to 0.3 eV": 0.54, "0 to 1.5 eV": 1.26}, "shares_at_the_fermi_level_percent": {"Fe 3d": 56, "Rh 4d": 19, "Pt 5d": 10, "the rest": 14}, "states_at_the_fermi_level_per_eV_per_atom_of_its_element": {"Fe 3d": 0.62, "Rh 4d": 0.42, "Pt 5d": 0.22}}, "structure": {"cell": {"a": 2.791, "c": 6.952}, "sites": [["Fe", "2g", 0, 0, 0.2411], ["Rh", "1c", 0.5, 0.5, 0], ["Pt", "1d", 0.5, 0.5, 0.5]], "relaxed_in": "r²SCAN", "starting_structure": "a calculated one from the Alexandria database"}, "ground_state": {"method": "r²SCAN", "program": "our DFT code", "energy_above_hull_meV_per_atom": 31, "magnetic_order": "antiferromagnetic"}, "notes_on_the_results": {"notes": ["Within 1.5 eV of the Fermi level the density of states, per eV and atom and averaged over about 0.1 eV, is highest (2.35) at +1.20 eV. It stays above half of that from +0.58 to +1.38 eV. Within 1.5 eV of the Fermi level it is lowest (0.43) at +0.40 eV."]}, "run_times": {"this_property": ["Our DFT code, r²SCAN single point with density of states (8 atoms, 405 k-points, 2,890-point k-mesh for the density of states, spin-polarised): 16 s on 16 vCPUs (Intel Xeon)."]}}